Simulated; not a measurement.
{"formula": "Ga2AsP", "space_group": "I-42d", "property": "point defect", "of": {"defect": "O on As's site"}, "method": {"name": "HSE06 supercell at one k-point, with the atoms held where r²SCAN left them after a search in PBEsol, and corrected for its size", "program": "VASP 6.6.1, with our DFT code for the band gap and the permittivities, and pydefect 0.10.1 for the correction"}, "notes": ["Charges from +1 to −3 were calculated, in a supercell of 48 atoms whose images lie 10.4 Å apart. There, at one mean-value k-point, away from Γ, VASP relaxed 20 defect structures with PBEsol, and then, with r²SCAN, the best at each charge that the defect held. A relaxation stops, often at its first step in the second functional, once it is predicted to gain under 4 meV more in the first or 8 meV in the second, and that gain is counted. One that runs out of steps may have up to 50 meV left. The size correction (after Kumagai and Oba) uses a static permittivity of 12.3 to 12.4 by axis.", "Only the nearest neighbours are listed, so longer bonds may be left out.", "The remaining notes are on the crystal's structure and ground state.", "The gap in r²SCAN is typically 20 to 30% too narrow, by our tests."], "values": {"host_band_gap_eV": 2.05, "stable_charges": [1, -1], "transition_levels": [{"charges": "+1/-1", "above_valence_band_eV": 1.2, "below_conduction_band_eV": 0.86}]}, "structure": {"cell": {"a": 5.558, "c": 11.104}, "sites": [["Ga", "8d", 0.2621, 0.25, 0.125], ["As", "4a", 0, 0, 0], ["P", "4b", 0, 0, 0.5]], "relaxed_in": "r²SCAN", "starting_structure": "a calculated one from the Alexandria database"}, "ground_state": {"method": "r²SCAN", "program": "our DFT code", "energy_above_hull_meV_per_atom": 3, "magnetic_order": "none"}, "notes_on_the_results": {"notes": ["VASP then ran HSE06 on five of the defect's structures and on the perfect cell, with the atoms held. Those are the states that were stable in r²SCAN or might become so, and the hybrid hasn't tested any other charge. The valence-band top is the perfect cell's highest level, moved by r²SCAN's step from its k-point to the true top, and the gap of 2.1 eV is HSE06's by our DFT code.", "As the Fermi level rises through the gap, the defect's charge goes from +1 to −1. (+1/−1) lies 1.20 eV above the valence-band top and 0.86 eV below the conduction-band bottom. It takes more than one electron at once (negative U), and there the charge 0 lies 0.14 eV higher.", "Counting from the valence-band top, the study from r²SCAN's energies, in the same gap, has (+1/−1) at 1.07 eV.", "At a charge of +1, it has 3 Ga at 2.03 Å, where As had 4 Ga at 2.45 Å (of which 1 Ga is now 3.22 Å away), and lies 0.4 Å off the site. At a charge of −1, it has 3 Ga at 1.94 to 2.12 Å, where As had 4 Ga at 2.45 Å (of which 1 Ga is now 2.91 Å away), and lies 0.8 Å off the site, and one Ga atom has moved 0.8 Å towards the defect's site.", "The remaining notes are on the crystal's structure and ground state.", "An estimate puts this formula's other structure higher. It rests on a stored DFT result in our DFT code's r²SCAN+rVV10, shifted by a fit to the scale of our DFT code's r²SCAN. Only the shift depends on a structure that a learned potential relaxed."], "on_the_method": {"known_error": "Twenty donors' levels were 0.13 eV from measured ones on average, but the eight deeper than 0.1 eV were 0.3 off and the worst 1.2."}}, "run_times": {"this_property": ["Our DFT code, r²SCAN single point (8 atoms, 75 k-points): 8 s on 4 vCPUs (Intel Xeon).", "Our DFT code, HSE06 single point with band energies (8 atoms, 75 k-points, bands at 3 k-points): 26 s on 16 vCPUs (AMD EPYC).", "Our DFT code, r²SCAN single point with band energies (8 atoms, 147 k-points, bands at 4 k-points): 10 s on 4 vCPUs (Intel Xeon).", "Our DFT code, r²SCAN DFPT Γ-point phonons, permittivity and Born charges with their ground state (8 atoms, 5×5×5 k-mesh, 8×8×8 k-mesh for the density and further k-points of its own for the field's response): 42 s on 16 vCPUs (AMD EPYC).", "pydefect, finite-size charge corrections, 24 runs: 2 to 4 s each on 4 vCPUs, summing to 63 s.", "Its runs, timed or not, include those on the perfect crystal, and the semilocal search for the defect's structures."]}}